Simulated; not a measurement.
{"step": "MoO2Cl2* → MoOCl2* + O*", "face": "Mo(110)", "about": "Part of a network of reactions for the thermal atomic layer deposition of Mo on itself. The slab was cut from the crystal at rev-vdW-DF2's lattice (a = 3.149 Å), and is 6.7 Å thick, with its lowest 50% of atoms held. In rev-vdW-DF2's tests of this slab with Cl, CO and an adatom, a finer k-mesh than the energies' moved an energy of adsorption by up to 0.03 eV (1.5%), a wider cell (where the site was the same) by 0.02 eV (0.8%), and more held layers by 0.02 eV (0.9%), where the percentages are of those energies' mean size. ", "method": "Plane-wave PAW DFT in our DFT code. rev-vdW-DF2 made the structures and vibrations, from starts that learned potentials proposed, and r²SCAN+rVV10, optB88-vdW and RPBE are single points on those structures. optB88-vdW is close kin to rev-vdW-DF2, so their agreement shows little, and RPBE has no dispersion, so it binds large fragments too weakly. A star marks what is adsorbed. Each fragment is alone in its cell on a clean face, where a film that grows is crowded and rough. Energies are electronic, with no zero-point energy unless they say so. The slab is Mo64, with its lowest 32 atoms held, in a cell of 1.12 nm² by 22.5 Å, with a dipole correction. Its k-mesh is 2×2 shifted for structures and 3×3 for energies, which are extrapolated from a Gaussian smearing of 0.2 eV. Each energy had a search for lower electronic states. rev-vdW-DF2's also tested for a magnet, and the other methods have spin only where it found one. Wavenumbers are with the slab held still, so by the reduced mass the stretch of a bond to one of its atoms is too low, by up to about half where that atom is much the lighter. Reactants and products are each at their lowest found, and apart, from runs that aren't among those timed here. For a metal complex that any cycle doses, a whole silane, H2, O2, O3 and N2O, that is only among the forms in which it lands from the gas. Free molecules and solids were relaxed in rev-vdW-DF2 too, in cells and meshes of their own, and each method has one cutoff for them and the slab. Atoms count as bonded within 1.22 times the sum of their covalent radii plus 0.1 Å, and hollows of different stacking aren't told apart.", "search": "The learned potential PET-MAD began 18 scans and 40 guesses with the bonds half made, and refined the lowest, which it also tried at 24 other places. Another learned potential climbed from 32 copies of the lowest tops. DFT tried 4 of the lowest paths, and a lower one may exist. Moves between sites and conformers are taken to be faster than the step. One calculator jumped between all these structures, which is the likely cause of any warning on its trajectory's energy.", "known_errors": ["Against 15 barriers of small molecules on Ru, Rh, Ir and NiAl, derived from measurements (three are those of functionals that match molecular beams, one of them RPBE), the mean absolute error was 0.41 eV (46% of the mean size) in rev-vdW-DF2, 0.50 (55%) in r²SCAN+rVV10, 0.35 (39%) in optB88-vdW and 0.16 (18%) in RPBE. On average rev-vdW-DF2 put the 7 from the gas 0.56 eV (77%) too low, the 5 splittings on the surface 0.29 eV (31%) too low and the 3 recombinations 0.28 eV (22%) too high. In rev-vdW-DF2, 29 differences between them of over 0.2 eV (0.87 on average) were 58% off, and 86% had the right sign. So rev-vdW-DF2 missed our pass mark (0.2 eV and 25%, with differences under 50% off and 85% right in sign). RPBE met it. Trends between faces are barely tested. No measured case had a halogen, a precursor or a large ligand, or was on Mo or a silicide.", "In all 26 whole reactions that were checked against tabulated enthalpies (of metal halides, carbonyls and RuO₄), all four methods put the way from the gaseous precursor to the film too far uphill, by a mean 1.6 to 1.9 eV a molecule (47% to 57% of the mean size). Their spread doesn't show this error, and how it's shared among the steps is unknown.", "A random 162 steps were searched again on PET-MAD alone, about three times as hard and from another seed. In rev-vdW-DF2 its top was over 0.1 eV lower (about 14% of a typical barrier) in 24, and that much higher in 11. Only 10 of the lower ones were converged saddles that lead to the products, and those were at most 0.5 eV lower.", "As a test of the program alone, VASP made r²SCAN+rVV10 single points on the same structures for 1099 steps of smaller fragments without spin. Its barriers differed from our DFT code's by a mean 0.004 eV (0.6% of their mean size), and by at most 0.03."], "outcome": "The top is a saddle that was converged on DFT's forces, with a negative curvature along its mode. DFT relaxations from its two sides gave the structures before and after it. Those could stop at 0.05 eV/Å, so either may be a shelf and no true minimum.", "top_above_the_reactants_eV": {"rev-vdW-DF2": 0.29, "r²SCAN+rVV10": 0.36, "optB88-vdW": 0.23, "RPBE": 0.07, "range": "0.29 eV, 122% of their mean size (0.13 eV without RPBE)"}, "top_above_the_free_molecule_eV": {"rev-vdW-DF2": -4.7, "r²SCAN+rVV10": -5.21, "optB88-vdW": -4.72, "RPBE": -2.8, "range": "2.41 eV, 55% of their mean size (0.51 eV without RPBE)", "signs": "agree"}, "reaction_energy_eV": {"rev-vdW-DF2": -0.33, "r²SCAN+rVV10": -0.31, "optB88-vdW": -0.39, "RPBE": -0.53, "range": "0.22 eV, 56% of their mean size (0.08 eV without RPBE)", "signs": "agree"}, "rates": {"about": "By transition-state theory, at kT/h over the highest in free energy of the top and the two sides, with no tunnelling, diffusion or count of equivalent paths. Where two fragments meet, a constant is per site, and is to be multiplied by both coverages. The adsorbate's atoms vibrate harmonically on a rigid slab, with imaginary modes and those under 50 cm⁻¹ raised to that, which understates the entropy of what is loosely bound.", "°C": [200, 300, 400], "forward": {"rev-vdW-DF2_zero_point_change_to_the_top_eV": -0.01, "rev-vdW-DF2_prefactor_over_the_top_at_300_°C_per_s": "5.0e+12", "log10_rate_constant_per_s": {"rev-vdW-DF2": [9.7, 10.2, 10.6], "r²SCAN+rVV10": [8.9, 9.6, 10.1], "optB88-vdW": [10.3, 10.8, 11.1], "RPBE": [12.0, 12.1, 12.2], "range": [3.1, 2.5, 2.1], "range_without_RPBE": [1.4, 1.2, 1.0]}}, "backward": {"rev-vdW-DF2_zero_point_change_to_the_top_eV": -0.01, "rev-vdW-DF2_prefactor_over_the_top_at_300_°C_per_s": "2.7e+12", "log10_rate_constant_per_s": {"rev-vdW-DF2": [5.9, 7.1, 7.9], "r²SCAN+rVV10": [5.4, 6.7, 7.5], "optB88-vdW": [6.0, 7.1, 7.9], "RPBE": [6.0, 7.2, 7.9], "range": [0.6, 0.5, 0.4], "range_without_RPBE": [0.6, 0.4, 0.4]}}, "from_the_gas": {"about": "Of an ideal gas that is trapped at every collision, and then either leaves or takes this step, on 15 sites a nm².", "collisions_per_site_and_s_at_10_Pa": [5700.0, 5200.0, 4800.0], "log10_chance_per_collision": {"rev-vdW-DF2": [0.0, 0.0, 0.0], "r²SCAN+rVV10": [0.0, 0.0, 0.0], "optB88-vdW": [0.0, 0.0, 0.0], "RPBE": [0.0, 0.0, 0.0], "range": [0.0, 0.0, 0.0], "range_without_RPBE": [0.0, 0.0, 0.0]}}}, "in_rev-vdW-DF2": {"apart": {"MoO2Cl2*": "Mo to 4 Mo; Cl to 3 Mo; Cl to 2 Mo; O to 3 Mo; O to 2 Mo", "MoOCl2*": "Mo to 4 Mo; Cl to 1 Mo (×2); O to 3 Mo", "O*": "O to 3 Mo"}, "along_the_path": {"before": {"eV_against_the_top_on_the_structures_mesh": -0.03, "parting_Mo1–O5_Å": 2.44, "bonded": "Mo to 3 Mo; Cl to 2 Mo; Cl to 1 Mo; O to 1 Mo; O to 3 Mo"}, "top": {"eV_against_the_top_on_the_structures_mesh": 0.0, "parting_Mo1–O5_Å": 2.79, "bonded": "Mo to 3 Mo; Cl to 2 Mo; Cl to 1 Mo; O to 1 Mo; O to 3 Mo"}, "after": {"eV_against_the_top_on_the_structures_mesh": -0.26, "parting_Mo1–O5_Å": 3.04, "bonded": "Mo to 4 Mo; Cl to 2 Mo; Cl to 3 Mo; O to 1 Mo; O to 3 Mo"}}, "at_the_top": {"bonds_to_the_slab_Å": {"Mo1–Mo(s)": [2.42, 2.56, 2.93], "Cl2–Mo(s)": [2.58, 2.7], "Cl3–Mo(s)": [2.54], "O4–Mo(s)": [1.93], "O5–Mo(s)": [2.04, 2.09, 2.11]}, "own_bonds_Å": {"Mo1–Cl2": 2.6, "Mo1–Cl3": 2.49, "Mo1–O4": 1.89}, "bader_charge_e": -2.25, "bader_charges_e": {"Mo1": 1.0, "Cl2": -0.63, "Cl3": -0.58, "O4": -0.96, "O5": -1.08}, "work_function_eV": {"clean": 4.84, "with_it": 4.73}, "d_band_centre_of_the_bonded_atoms_when_clean_eV": -0.21, "largest_move_of_a_slab_atom_Å": 0.35, "wavenumbers_cm-1": "20 56 86 102 160 166 193 205 229 257 316 348 444 474 601", "structure_Å": "Mo1 0.00 0.00 2.03; Cl2 -0.58 2.52 2.31; Cl3 2.46 0.04 2.39; O4 -0.22 -1.87 2.18; O5 -2.61 -0.58 1.27; Mo(s) -0.12 -2.37 0.32; Mo(s) -1.20 0.27 -0.05; Mo(s) 1.57 0.33 0.04; Mo(s) -2.06 2.90 0.08; Mo(s) 0.68 2.85 0.08; Mo(s) -2.90 -2.26 0.05; Mo(s) -3.95 0.35 0.04"}}, "notes": ["Past the top further bonds part, to give MoOCl* + Cl* + O*, so the path doesn't end at the equation's products, and any backward rate follows only from detailed balance."], "doubts": ["Some of these results are doubtful; see the notes after them."], "notes_on_the_results": {"doubts": ["On a rigid slab the saddle has no imaginary mode, so its lowest one is left out of the rates.", "On PET-MAD the molecule broke as it landed in 51 of 64 tries, so it probably also has a faster way to split than this one."]}, "run_times": ["a search for a fragment's poses with the learned potential PET-MAD (69 atoms): 303 s on 16 vCPUs (AMD EPYC).", "a search for a step's saddles with the learned potential PET-MAD, 2 runs (69 atoms): 516 to 939 s each on 16 vCPUs (AMD EPYC).", "rev-vdW-DF2 search for a saddle and its ends in our DFT code, with the learned potential PET-MAD choosing the steps, 2 runs (69 atoms): 424 to 1,140 s each on 16 vCPUs (AMD EPYC).", "rev-vdW-DF2 relaxation of a slab in our DFT code (64 atoms): 29 s on 16 vCPUs (AMD EPYC).", "rev-vdW-DF2 single point on a slab in our DFT code, with a search for lower electronic states, 3 runs (64 to 69 atoms): 19 to 242 s each on 16 vCPUs (AMD EPYC).", "r²SCAN+rVV10 single point on a slab in our DFT code, with a search for lower electronic states, 2 runs (64 to 69 atoms): 113 to 123 s each on 16 vCPUs (AMD EPYC).", "optB88-vdW single point on a slab in our DFT code, with a search for lower electronic states, 2 runs (64 to 69 atoms): 37 to 45 s each on 16 vCPUs (AMD EPYC).", "RPBE single point on a slab in our DFT code, with a search for lower electronic states, 2 runs (64 to 69 atoms): 28 to 32 s each on 16 vCPUs (AMD EPYC).", "searches for saddles and their ends with a learned potential, and not DFT (69 atoms): 24 s on one shared H100.", "rev-vdW-DF2 force constants of an adsorbate by finite differences in our DFT code (69 atoms): 306 s on 16 vCPUs (AMD EPYC)."]}